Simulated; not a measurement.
{"formula": "Ba2TeSe2", "space_group": "I4/mmm", "property": "point defect", "of": {"defect": "Te vacancy"}, "method": {"name": "DD-RSH-CAM supercell at one k-point, with the atoms held where r²SCAN+rVV10 left them after a search in PBEsol, and corrected for its size", "program": "VASP 6.6.1, with our DFT code for the band gap and the permittivities, and pydefect 0.10.1 for the correction", "known_error": "Seven anion vacancies' levels were 0.2 eV from measured ones on average."}, "notes": ["Charges from +2 to −2 were calculated, in a supercell of 50 atoms whose images lie 11.0 Å apart. There, at one mean-value k-point, away from Γ, VASP relaxed 15 defect structures with PBEsol, and then, with r²SCAN+rVV10, the best at each charge that the defect held. A relaxation stops, often at its first step in the second functional, once it is predicted to gain under 4 meV more in the first or 8 meV in the second, and that gain is counted. One that runs out of steps may have up to 50 meV left. The size correction (after Kumagai and Oba) uses a static permittivity of 12 to 27 by axis.", "Only the nearest neighbours are listed, so longer bonds may be left out.", "The remaining notes are on the crystal's structure and ground state.", "The gap in r²SCAN+rVV10 is typically 20 to 30% too narrow, by our tests."], "caution": "Some of these results are doubtful; see the notes after them.", "values": {"host_band_gap_eV": 2.26, "stable_charges": [2, 0], "transition_levels": [{"charges": "+2/0", "above_valence_band_eV": 0.23, "below_conduction_band_eV": 2.03}]}, "structure": {"cell": {"a": 4.527, "c": 16.624}, "sites": [["Ba", "4e", 0, 0, 0.3676], ["Te", "2a", 0, 0, 0], ["Se", "4e", 0, 0, 0.1709]], "relaxed_in": "r²SCAN+rVV10", "starting_structure": "a calculated one from the Alexandria database"}, "ground_state": {"method": "r²SCAN+rVV10", "program": "our DFT code", "energy_above_hull_meV_per_atom": 30, "magnetic_order": "none"}, "notes_on_the_results": {"notes": ["VASP then ran DD-RSH-CAM on three of the defect's structures and on the perfect cell, with the atoms held. Those are the states that were stable in r²SCAN or might become so, and the hybrid hasn't tested any other charge. The valence-band top is the perfect cell's highest level, moved by r²SCAN's step from its k-point to the true top, and the gap of 2.3 eV is DD-RSH-CAM's by our DFT code. These values leave out spin–orbit coupling, which narrows the ground state's gap by 0.09 eV. DD-RSH-CAM's share of exact exchange falls from 100% at short range to 15% at long range, which is the inverse of the crystal's electronic permittivity, and is half way between at 0.4 Å.", "As the Fermi level rises through the gap, the defect's charge goes from +2 to 0. (+2/0) lies 0.23 eV above the valence-band top and 2.03 eV below the conduction-band bottom. It takes more than one electron at once (negative U), and there the charge +1 lies 0.52 eV higher. No negative state was found to be stable in the gap.", "Counting from the valence-band top, the study from r²SCAN+rVV10's energies, in HSE06's gap of 2.0 eV, has no level in the gap.", "At a charge of 0, its 2 nearest Se (at first 2.84 Å away) move about 0.25 Å inwards. At a charge of +2, one Se atom nearby moves 1.6 Å towards the site, and then has 1 Se at 2.41 Å, while one other Se atom moves 1.6 Å towards the site.", "That near the valence-band top, and at so high a charge, (+2/0) may not lie in the gap at all, given the error of the correction for the cell's size."]}, "run_times": {"this_property": ["Our DFT code, r²SCAN DFPT permittivity and Born charges with their ground state (5 atoms, 100 k-points, 600-point k-mesh for the density and further k-points of its own for the field's response): 64 s on 4 vCPUs (AMD EPYC).", "Our DFT code, RPA@r²SCAN dielectric matrix at one q-point with its ground state (5 atoms, 9 k-points, 711 empty bands, 150 eV screening cutoff): 25 s on 16 vCPUs (Intel Xeon).", "Our DFT code, DD-RSH-CAM single point (5 atoms, 75 k-points): 57 s on 16 vCPUs (Intel Xeon).", "Our DFT code, DD-RSH-CAM's screened stand-in single point with band energies (5 atoms, 75 k-points, bands at 6 k-points): 35 s on 16 vCPUs (AMD EPYC).", "Our DFT code, r²SCAN single point, 2 runs (5 atoms): 6 s (75 k-points) and 6 s (243 k-points) on 4 vCPUs (AMD EPYC).", "Our DFT code, r²SCAN single point with band energies, 3 runs (5 atoms, 75 k-points): from 7 s (bands at 16 k-points) to 11 s (bands at 56 k-points) on 4 vCPUs (AMD EPYC), summing to 25 s.", "Our DFT code, HSE06 single point with band energies (5 atoms, 75 k-points, bands at 5 k-points): 60 s on 16 vCPUs (Intel Xeon).", "Our DFT code, r²SCAN single point with band energies (5 atoms, 147 k-points, bands at 4 k-points): 6 s on 4 vCPUs (Intel Xeon).", "Our DFT code, r²SCAN DFPT Γ-point phonons, permittivity and Born charges with their ground state (5 atoms, 100 k-points, 600-point k-mesh for the density and further k-points of its own for the field's response): 98 s on 4 vCPUs (Intel Xeon).", "pydefect, finite-size charge corrections, 15 runs: 2 to 4 s each on 4 vCPUs (AMD EPYC), summing to 41 s.", "Its runs, timed or not, include those on the perfect crystal, and the semilocal search for the defect's structures."]}}